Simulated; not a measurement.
{"formula": "NbAuAl", "space_group": "P-6m2", "property": "Mössbauer parameters", "of": {"nucleus": "197Au"}, "method": {"name": "r²SCAN", "program": "dft", "known_error": "Those of linear gold(I) were 11 to 38% too small, and those of square-planar gold(III) up to 1.9 mm/s off, most of all where the measured one is near zero."}, "notes": ["Spin–orbit coupling is left out, which can move the gradients at and beside Au. In our tests it moved some heavy elements' by next to nothing, and Bi's in Bi₂Se₃ by over half.", "The line was fitted to shifts from −1.47 to +2.45 mm/s, so one outside that range may be further off."], "values": {"sites": {"Au": {"isomer_shift_mm_per_s": null, "quadrupole_splitting_mm_per_s": 1.25, "Vzz_1e21_V_per_m2": 11.7, "asymmetry": 0, "Vzz_axis": "along c"}}}, "structure": {"cell": {"a": 4.385, "c": 3.038}, "sites": [["Nb", "1a", 0, 0, 0], ["Au", "1d", "1/3", "2/3", 0.5], ["Al", "1f", "2/3", "1/3", 0.5]], "relaxed_in": "r²SCAN", "starting_structure": "a calculated one from the Alexandria database"}, "ground_state": {"method": "r²SCAN", "program": "dft", "energy_above_hull_meV_per_atom": 113, "magnetic_order": "none"}, "notes_on_the_results": {"notes": ["The parameters are for atoms at rest. Velocities are for the γ ray of 77.3 keV. The splitting has the sign of eQVzz, for the ground level's tabulated quadrupole moment Q of +547 mb (Stone, IAEA, INDC(NDS)-0833, 2021).", "At Au the isomer shift comes out as +3.83 mm/s.", "By Löwdin's projections in the DFT code, Au's d orbitals hold 9.51 electrons, and dxy + dx²−y² − (dxz + dyz)/2 − dz² is −0.12, with z along the axis of Vzz. These counts move charge from anions to cations, so they compare only between sites with like neighbours, and to about 0.03 electron. A positive imbalance makes Vzz more positive, but uneven p orbitals, which aren't counted, often outweigh it.", "The isomer shift is against a source in Pt, from the density at the nucleus by a straight line that is fitted to the measured shifts of 12 sites. It misses those by nearly a fifth of their range, so the shift isn't given as a value."]}, "run_times": {"this_property": ["r²SCAN single point with electric field gradients (3 atoms, 25,012 k-points): 78 s on 4 vCPUs (Intel Xeon).", "r²SCAN single point with electric field gradients on a coarser k-mesh as a check (3 atoms, 9,747 k-points): 55 s on 4 vCPUs (Intel Xeon).", "r²SCAN single point (3 atoms, 4,950 k-points): 18 s on 4 vCPUs (Intel Xeon).", "Together these used 10 vCPU-minutes."]}}